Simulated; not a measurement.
{"step": "HI* + O* → OH* + I*", "face": "HfSi(210)", "about": "Part of a network of reactions for the thermal atomic layer deposition of HfSi on itself. The slab was cut from the crystal at rev-vdW-DF2's lattice (a = 6.878, b = 3.778, c = 5.234 Å), and is 6.0 Å thick, with its lowest 42% of atoms held and Si outermost. In rev-vdW-DF2 it had the lowest surface energy of 39 endings of 9 low-index faces that aren't polar, each in its smallest cell, at chemical potentials midway between those of the film's equilibria with its two neighbouring solids. In rev-vdW-DF2's tests of this slab with Cl, CO and an adatom, a finer k-mesh than the energies' moved an energy of adsorption by up to 0.004 eV (0.2%), a wider cell (where the site was the same) by 0.009 eV (0.5%), and more held layers by 0.07 eV (4.1%), where the percentages are of those energies' mean size.", "method": "Plane-wave PAW DFT in our DFT code. rev-vdW-DF2 made the structures and vibrations, from starts that learned potentials proposed, and r²SCAN+rVV10, optB88-vdW and RPBE are single points on those structures. optB88-vdW is close kin to rev-vdW-DF2, so their agreement shows little, and RPBE has no dispersion, so it binds large fragments too weakly. A star marks what is adsorbed. Each fragment is alone in its cell on a clean face, where a film that grows is crowded and rough. Energies are electronic, with no zero-point energy unless they say so. The slab is Hf24Si24, with its lowest 20 atoms held, in a cell of 1.07 nm² by 22.5 Å, with a dipole correction. Its k-mesh is 2×2 shifted for structures and 3×3 for energies, which are extrapolated from a Gaussian smearing of 0.2 eV. Each energy had a search for lower electronic states. rev-vdW-DF2's also tested for a magnet, and the other methods have spin only where it found one. Wavenumbers are with the slab held still, so by the reduced mass the stretch of a bond to one of its atoms is too low, by up to about half where that atom is much the lighter. Reactants and products are each at their lowest found, and apart, from runs that aren't among those timed here. Atoms count as bonded within 1.22 times the sum of their covalent radii plus 0.1 Å, and hollows of different stacking aren't told apart.", "search": "The learned potential PET-MAD began 18 scans and 40 guesses with the bonds half made, and refined the lowest, which it also tried at 24 other places. Another learned potential climbed from 32 copies of the lowest tops. DFT tried 3 of the lowest paths, and a lower one may exist. Moves between sites and conformers are taken to be faster than the step. One calculator jumped between all these structures, which is the likely cause of any warning on its trajectory's energy.", "known_errors": ["Against 15 barriers of small molecules on Ru, Rh, Ir and NiAl, derived from measurements (three are those of functionals that match molecular beams, one of them RPBE), the mean absolute error was 0.41 eV (46% of the mean size) in rev-vdW-DF2, 0.50 (55%) in r²SCAN+rVV10, 0.35 (39%) in optB88-vdW and 0.16 (18%) in RPBE. On average rev-vdW-DF2 put the 7 from the gas 0.56 eV (77%) too low, the 5 splittings on the surface 0.29 eV (31%) too low and the 3 recombinations 0.28 eV (22%) too high. In rev-vdW-DF2, 29 differences between them of over 0.2 eV (0.87 on average) were 58% off, and 86% had the right sign. So rev-vdW-DF2 missed our pass mark (0.2 eV and 25%, with differences under 50% off and 85% right in sign). RPBE met it. Trends between faces are barely tested. No measured case had a halogen, a precursor or a large ligand, or was on Mo or a silicide.", "A random 162 steps were searched again on PET-MAD alone, about three times as hard and from another seed. In rev-vdW-DF2 its top was over 0.1 eV lower (about 14% of a typical barrier) in 24, and that much higher in 11. Only 10 of the lower ones were converged saddles that lead to the products, and those were at most 0.5 eV lower.", "As a test of the program alone, VASP made r²SCAN+rVV10 single points on the same structures for 1099 steps of smaller fragments without spin. Its barriers differed from our DFT code's by a mean 0.004 eV (0.6% of their mean size), and by at most 0.03."], "outcome": "The top is a saddle that was converged on DFT's forces, with a negative curvature along its mode. DFT relaxations from its two sides gave the structures before and after it. Those could stop at 0.05 eV/Å, so either may be a shelf and no true minimum.", "top_above_the_reactants_eV": {"rev-vdW-DF2": 0.3, "r²SCAN+rVV10": 0.3, "optB88-vdW": 0.3, "RPBE": 0.36, "range": "0.06 eV, 19% of their mean size (0.00 eV without RPBE)"}, "reaction_energy_eV": {"rev-vdW-DF2": -0.57, "r²SCAN+rVV10": -0.61, "optB88-vdW": -0.63, "RPBE": -0.85, "range": "0.28 eV, 42% of their mean size (0.06 eV without RPBE)", "signs": "agree"}, "rates": {"about": "By transition-state theory, at kT/h over the highest in free energy of the top and the two sides, with no tunnelling, diffusion or count of equivalent paths. Where two fragments meet, a constant is per site, and is to be multiplied by both coverages. The adsorbate's atoms vibrate harmonically on a rigid slab, with imaginary modes and those under 50 cm⁻¹ raised to that, which understates the entropy of what is loosely bound.", "°C": [200, 300, 400], "forward": {"rev-vdW-DF2_zero_point_change_to_the_top_eV": -0.02, "rev-vdW-DF2_prefactor_over_the_top_at_300_°C_per_s": "6.2e+12", "log10_rate_constant_per_s": {"rev-vdW-DF2": [9.8, 10.3, 10.7], "r²SCAN+rVV10": [9.8, 10.3, 10.7], "optB88-vdW": [9.8, 10.3, 10.7], "RPBE": [9.2, 9.9, 10.3], "range": [0.6, 0.4, 0.4], "range_without_RPBE": [0.0, 0.0, 0.0]}}, "backward": {"rev-vdW-DF2_zero_point_change_to_the_top_eV": -0.11, "rev-vdW-DF2_prefactor_over_the_top_at_300_°C_per_s": "1.1e+12", "log10_rate_constant_per_s": {"rev-vdW-DF2": [3.9, 5.3, 6.3], "r²SCAN+rVV10": [3.4, 4.9, 6.0], "optB88-vdW": [3.2, 4.7, 5.8], "RPBE": [0.3, 2.4, 3.8], "range": [3.6, 2.9, 2.5], "range_without_RPBE": [0.7, 0.6, 0.5]}}}, "in_rev-vdW-DF2": {"apart": {"HI*": "I to 1 Hf", "O*": "O to 2 Hf and 1 Si", "I*": "I to 1 Hf", "OH*": "O to 1 Hf"}, "along_the_path": {"before": {"eV_against_the_top_on_the_structures_mesh": -0.15, "parting_I1–H2_Å": 1.67, "forming_H2–O3_Å": 3.02, "bonded": "I to 1 Hf; O to 2 Hf and 1 Si"}, "top": {"eV_against_the_top_on_the_structures_mesh": 0.0, "parting_I1–H2_Å": 1.68, "forming_H2–O3_Å": 1.77, "bonded": "I to 1 Hf; O to 2 Hf and 1 Si"}, "after": {"eV_against_the_top_on_the_structures_mesh": -0.6, "parting_I1–H2_Å": 2.51, "forming_H2–O3_Å": 0.99, "bonded": "I to 1 Hf; O to 2 Hf and 1 Si"}}, "at_the_top": {"bonds_to_the_slab_Å": {"I1–Hf(s)": [3.09], "O3–Si(s)": [1.75], "O3–Hf(s)": [2.15, 2.26]}, "own_bonds_Å": {"I1–H2": 1.68}, "bader_charge_e": -1.44, "bader_charges_e": {"I1": -0.07, "H2": 0.1, "O3": -1.46}, "work_function_eV": {"clean": 4.4, "with_it": 4.15}, "d_band_centre_of_the_bonded_atoms_when_clean_eV": 1.42, "largest_move_of_a_slab_atom_Å": 0.19, "wavenumbers_cm-1": "417i 19 51 70 323 385 480 520 1770", "structure_Å": "I1 0.00 0.00 2.77; H2 1.62 -0.07 2.31; O3 2.29 0.03 0.67; Hf(s) 0.25 0.12 -0.30; Hf(s) 3.21 -1.21 -0.82; Si(s) 2.57 1.61 -0.03"}}, "run_times": ["a search for a fragment's poses with the learned potential PET-MAD (50 atoms): 99 s on 16 vCPUs (Intel Xeon).", "a search for a step's saddles with the learned potential PET-MAD (51 atoms): 790 s on 16 vCPUs (AMD EPYC).", "rev-vdW-DF2 search for a saddle and its ends in our DFT code, with the learned potential PET-MAD choosing the steps (51 atoms): 678 s on 16 vCPUs (AMD EPYC).", "rev-vdW-DF2 relaxation of a slab in our DFT code (48 atoms): 69 s on 16 vCPUs (Intel Xeon).", "rev-vdW-DF2 single point on a slab in our DFT code, with a search for lower electronic states, 3 runs (48 to 51 atoms): 25 to 248 s each on 16 vCPUs (AMD EPYC, Intel Xeon).", "r²SCAN+rVV10 single point on a slab in our DFT code, with a search for lower electronic states, 2 runs (48 to 51 atoms): 90 to 160 s each on 16 vCPUs (AMD EPYC).", "optB88-vdW single point on a slab in our DFT code, with a search for lower electronic states, 2 runs (48 to 51 atoms): 35 to 50 s each on 16 vCPUs (AMD EPYC).", "RPBE single point on a slab in our DFT code, with a search for lower electronic states, 2 runs (48 to 51 atoms): 24 to 26 s each on 16 vCPUs (AMD EPYC).", "searches for saddles and their ends with a learned potential, and not DFT (51 atoms): 19 s on one shared H100.", "rev-vdW-DF2 force constants of an adsorbate by finite differences in our DFT code (51 atoms): 651 s on 16 vCPUs (Intel Xeon)."]}